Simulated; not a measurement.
{"formula": "ZrVAl", "space_group": "P4mm", "property": "plasma frequency and Fermi velocity", "method": {"name": "r²SCAN", "program": "The DFT code and BoltzTraP2 26.3.1", "known_error": "In our tests on 28 metals, its plasma frequencies missed the measured ones by 13% in the median and were mostly too high, most of all in the magnets Fe and FeSn, at 1.7 and 2.6 times the measured."}, "notes": ["BoltzTraP2 interpolated the bands from 198 irreducible k-points. The sums over the Fermi surface are at 300 K, without spin–orbit coupling. The plasma frequency is Drude's, unscreened. All electrons are taken to have one mean free path λ, which isn't calculated. Correlations that make electrons heavier are left out.", "These are the figures of the magnetic order that is given, and can change much with that order.", "The remaining notes are on the crystal's structure and ground state.", "r²SCAN can give a metal moments that are too large, or that the real one lacks, and can choose the wrong order."], "caution": "The crystal's structure or ground state is in some doubt; see the notes after the results.", "structure": {"cell": {"a": 3.158, "c": 10.449}, "sites": [["Zr", "1a", 0, 0, 0], ["Zr", "1a", 0, 0, 0.3747], ["V", "1a", 0, 0, 0.6621], ["V", "1b", 0.5, 0.5, 0.5462], ["Al", "1b", 0.5, 0.5, 0.1845], ["Al", "1b", 0.5, 0.5, 0.8089]], "relaxed_in": "r²SCAN", "starting_structure": "a calculated one from the Alexandria database"}, "values": {"plasma_frequency_eV": 2.75, "rms_fermi_velocity_1e5_m_per_s": 2.93, "resistivity_times_mean_free_path_1e-16_ohm_m2": 20.5, "lowest_plasma_frequency_eV": 1.63, "highest_plasma_frequency_eV": 3.16, "resistivity_times_mean_free_path_along_best_axis_1e-16_ohm_m2": 16.0, "resistivity_times_mean_free_path_along_worst_axis_1e-16_ohm_m2": 47.2, "spin_polarisation_of_current_percent": 9}, "ground_state": {"method": "r²SCAN", "program": "dft", "energy_above_hull_meV_per_atom": 115, "magnetic_order": "ferrimagnetic", "kind_of_order_is_decided_in_this_method": false}, "notes_on_the_results": {"notes": ["The plasma frequency is 3.16 eV in the ab plane and 1.63 along c, with a root mean square of 2.75.", "The resistivity times λ is 16.0 × 10⁻¹⁶ Ω m² in the ab plane and 47.2 along c, with a harmonic mean of 20.5.", "The mean plasma frequency is 2.03 eV for the majority spin and 1.86 eV for the minority spin, which add in squares. In these sums the two spins have 0.37 and 0.21 states per eV and atom, with root-mean-square velocities of 2.72 and 3.27 × 10⁵ m/s. With one relaxation time, the current's spin polarisation is 9%, in favour of the majority spin.", "The remaining notes are on the crystal's structure and ground state.", "Another structure of this formula, one from the Materials Project in space group Amm2, lies 54 meV per atom below the crystal."]}, "run_times": {"this_property": ["r²SCAN single point with band energies (6 atoms, 864 k-points, bands at 84 k-points, spin-polarised): 19 s on 4 vCPUs (AMD EPYC).", "r²SCAN single point with band energies, 2 runs (6 atoms, 864 k-points, spin-polarised): 7 s (bands at 198 k-points) and 10 s (bands at 320 k-points) on 16 vCPUs (AMD EPYC).", "BoltzTraP2, band interpolation and Boltzmann transport, 2 runs (6 atoms, 10 bands): 5 s (84 irreducible k-points) and 5 s (198 irreducible k-points) on 4 vCPUs (AMD EPYC).", "Together these used 6.5 vCPU-minutes."]}}